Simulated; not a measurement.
{"formula": "La2Cu3", "space_group": "Cmce", "property": "electric field gradients and quadrupole couplings", "method": {"name": "r²SCAN", "program": "dft", "known_error": "In our tests on 74 crystals, 83 quadrupole couplings of various elements lay typically 10% from the measured ones, and within 25% four times in five, though small ones can be far off."}, "notes": ["The gradients are for atoms at rest. Vzz is the tensor's principal value of largest size. A coupling is the size of eQVzz/h, for the isotope's tabulated quadrupole moment Q (Stone, IAEA, INDC(NDS)-0833, 2021). A site's number counts its element's sites in the structure's order."], "caution": "Some of these results are doubtful; see the notes after them.", "values": {"sites": {"La": {"Vzz_1e21_V_per_m2": 10.4, "asymmetry": 0.68, "isotope": "139La", "quadrupole_coupling_size_MHz": 51.6, "highest_NQR_line_MHz": 10.5}, "Cu1": {"Vzz_1e21_V_per_m2": -4.57, "asymmetry": 0.24, "Vzz_axis": "at 29° to its shortest bond (to Cu)", "isotope": "63Cu", "quadrupole_coupling_size_MHz": 24.3, "highest_NQR_line_MHz": 12.3}, "Cu2": {"Vzz_1e21_V_per_m2": 4.82, "asymmetry": 0.72, "Vzz_axis": "along b", "isotope": "63Cu", "quadrupole_coupling_size_MHz": 25.6, "highest_NQR_line_MHz": 13.9}}}, "structure": {"cell": {"a": 5.056, "b": 10.025, "c": 8.253}, "sites": [["La", "8f", 0, 0.16, 0.3979], ["Cu", "4a", 0, 0, 0], ["Cu", "8e", 0.25, 0.4086, 0.25]], "relaxed_in": "r²SCAN", "starting_structure": "a calculated one from the Alexandria database"}, "ground_state": {"method": "r²SCAN", "program": "dft", "energy_above_hull_meV_per_atom": 52, "magnetic_order": "none"}, "notes_on_the_results": {"notes": ["By Löwdin's projections, Cu1's d orbitals hold 9.71 electrons, and dxy + dx²−y² − (dxz + dyz)/2 − dz² is −0.01, with z along the axis of Vzz; Cu2's d orbitals hold 9.71 electrons, and dxy + dx²−y² − (dxz + dyz)/2 − dz² is +0.02, with z along the axis of Vzz. These counts move charge from anions to cations, so they compare only between sites with like neighbours, and to about 0.03 electron. A positive imbalance makes Vzz more positive, but uneven p orbitals, which aren't counted, often outweigh it.", "At La, a coarser mesh of k-points may change the gradient by up to a quarter, or by 0.04 × 10²¹ V/m² where it is small.", "The remaining notes are on the crystal's structure and ground state.", "Another structure of this formula, one from Alexandria in space group Cmcm, lies 44 meV per atom below the crystal."]}, "run_times": {"this_property": ["r²SCAN single point with electric field gradients, 2 runs (10 atoms): 21 s (1,920 k-points) and 26 s (960 k-points) on 16 vCPUs.", "r²SCAN single point (10 atoms, 480 k-points): 77 s on 4 vCPUs (Intel Xeon).", "Together these used 18 vCPU-minutes."]}}